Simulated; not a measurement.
{"formula": "BaCo(SeO3)2", "space_group": "C2/c", "property": "refractive index and optical absorption", "method": {"name": "r²SCAN+U by independent particles, moved to HSE06's gap, without excitons, local fields, phonons or spin–orbit coupling", "program": "dft", "known_error": "We have no test on magnets, and in our tests on 54 other crystals with direct gaps over 1.2 eV, it missed the refractive index measured below the gap by 3% on average."}, "notes": ["In a magnet one shift for all transitions is crude, and those within an ion's own shell, which colour many such crystals, are missing.", "The onsets share the error of HSE06's gap. In our tests on 44 magnetic insulators of 3d metals, HSE06 missed the measured gap, mostly an edge of absorption, by 0.7 eV on average, and was usually too wide.", "The remaining notes are on the crystal's structure and ground state.", "In our tests on oxides, the gap in r²SCAN with a U missed measured ones by 0.5 eV on average, and was about as often too wide as too narrow.", "r²SCAN+U can choose the wrong magnetic order, or give one to a crystal that really has none."], "caution": "The crystal's structure or ground state is in some doubt; see the notes after the results.", "values": {"refractive_index_at_long_wavelengths": 1.83, "electronic_permittivity": 3.37, "refractive_index_at_589_nm": 1.87, "refractive_index_at_589_nm_by_polarisation": {"at 45° from a": 1.78, "at 40° from c": 1.91, "along b": 1.92}, "birefringence_at_long_wavelengths": 0.128, "birefringence_at_589_nm": 0.138, "abbe_number": 32, "onset_of_direct_absorption_at_1_per_μm_eV": 4.25, "onset_above_band_gap_eV": 0.1, "onset_of_direct_absorption_at_10_per_μm_eV": 5.06, "direct_absorption_at_589_nm_per_μm": 0, "efficiency_of_an_ideal_solar_cell_0.5_μm_thick_by_direct_absorption_percent": 0.0}, "structure": {"cell": {"a": 7.894, "b": 5.291, "c": 15.915, "beta": 95.13}, "sites": [["Ba", "4e", 0, 0.0238, 0.25], ["Co", "4a", 0, 0, 0], ["Se", "8f", 0.1492, 0.4994, 0.4074], ["O", "8f", 0.0386, 0.2232, 0.9034], ["O", "8f", 0.0094, 0.2831, 0.0844], ["O", "8f", 0.1843, 0.4678, 0.3057]], "relaxed_in": "r²SCAN+U (U = 2.3 eV on Co)", "starting_structure": "a calculated one from the Open Quantum Materials Database"}, "ground_state": {"method": "r²SCAN+U", "program": "dft", "energy_above_hull_meV_per_atom": 44, "magnetic_order": "antiferromagnetic"}, "notes_on_the_results": {"notes": ["Every transition is moved up by 0.86 eV, which makes the least direct gap 4.14 eV, as in HSE06. That is also its band gap.", "The transition across r²SCAN+U's least direct gap is forbidden or nearly so: its Kane energy 2|p|²/m is under 0.01 eV. The first transition at that point whose mean Kane energy is 1 eV or more lies 1.10 eV higher.", "Some polarisation reaches 1 per μm at 4.22 eV, and at 4.84 eV all of them do, a spread of 0.63 eV. The first polarisation lies at 3° from b and the last at 26° from c, 68° apart. In between, the strongest absorption falls back to 0.66 per μm, at 4.40 eV.", "Up to 11 eV, the mean ε₂, smoothed by 0.1 eV, has peaks of 1.6 at 5.3 eV, 3.6 at 6.8 eV and 3.1 at 8.5 eV.", "The remaining notes are on the crystal's structure and ground state.", "The crystal lies 44 meV per atom above another structure of this formula, one from the Materials Project in space group Pnma."]}, "run_times": {"this_property": ["HSE06 single point with band energies (40 atoms, 8 k-points, bands at 4 k-points, spin-polarised): 70 s on 32 vCPUs (AMD EPYC).", "r²SCAN+U single point with independent-particle optics (40 atoms, 64 k-points, 364 bands, k·p interpolation between the k-points, spin-polarised): 3.8 min on 16 vCPUs (AMD EPYC).", "r²SCAN+U single point with independent-particle optics (40 atoms, 64 k-points, 1 k-point for the optics, 107 empty bands, spin-polarised): 4.0 min on 16 vCPUs (AMD EPYC).", "Together these used 2.7 vCPU-hours."]}}